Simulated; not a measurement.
{"formula": "VOCl", "space_group": "Pmmn", "property": "magnetocrystalline anisotropy and orbital moments", "method": {"name": "r²SCAN with spin–orbit coupling, in the projected form, by second variation", "program": "dft", "known_error": "Our tests hardly cover such a crystal, and so don't give its error. r²SCAN has no unique form for spins that can tilt. On 60 random magnets with small cells, in the DFT code but with older PAW data and coarser k-meshes, the spin–orbit part in its multicollinear form, which we trust less, differed from the projected form's by a median of 21%, and had the other sign for 6. In the projected form, second variation came within 10% of self-consistent runs for 56 of the 58 of those that had both."}, "notes": ["In the calculated order, spins are opposed in half of the V–V pairs at 3.11 Å and in all at 3.31 Å. The real crystal's pattern can be another.", "Spin–orbit coupling is added to the collinear state by second variation. In r²SCAN the spin moments within atomic spheres are V ±1.49 μB. This calculation leaves out the U, so its moments and gap differ from the ground state's. Without spin–orbit coupling, and on a rough k-mesh, the gap is about 1.0 eV.", "The anisotropy is for 0 K, and includes the dipolar energy. We haven't tested the orbital moments against measurements.", "The remaining notes are on the crystal's structure and ground state.", "In our tests on oxides, the gap in r²SCAN with a U missed measured ones by 0.5 eV on average, and was about as often too wide as too narrow.", "r²SCAN+U+rVV10 can choose the wrong magnetic order, or give one to a crystal that really has none."], "caution": "Some of these results are doubtful; see the notes after them.", "structure": {"origin_choice": 2, "cell": {"a": 3.31, "b": 3.753, "c": 7.917}, "sites": [["V", "2a", 0.25, 0.25, 0.1166], ["O", "2b", 0.25, 0.75, 0.0457], ["Cl", "2b", 0.25, 0.75, 0.6687]], "relaxed_in": "r²SCAN+U+rVV10 (U = 1 eV on V)", "starting_structure": "a measured one from the Crystallography Open Database"}, "values": {"anisotropy_constant_MJ_per_m3": 0.057, "anisotropy_energy_meV_per_magnetic_atom": 0.018, "easy_axis": "[110]", "hard_axis": "c", "direction_is_clear_of_the_known_error": false, "orbital_moments_μB": {"spins along [110]": {"V": -0.032}, "spins along [1 −0.77 0]": {"V": -0.032}}}, "ground_state": {"method": "r²SCAN+U+rVV10", "program": "dft", "energy_above_hull_meV_per_atom": 0, "magnetic_order": "antiferromagnetic"}, "notes_on_the_results": {"notes": ["These values may be far off, even in sign, since it is an insulator whose V has 2 of one spin's d orbitals, and none of the other's, over 80% full.", "The easiest direction comes out as [110]. Spins along [1 −0.77 0] cost 0.0176 meV per magnetic atom more, and along c, the hardest, 0.0883. The barrier between the first two is K = 0.057 MJ/m³. K is less than semilocal functionals usually miss by in an insulator, so which direction is easier isn't settled. The order has less symmetry than the crystal, and these directions are for one of its domains.", "In meV per magnetic atom, the energy along [1 −0.77 0] less that along [110] is made of −0.0030 from spin–orbit coupling in second variation and +0.0206 from the dipolar fields between the atoms (without a sample's shape). Half the change in each element's spin–orbit energy is V −0.0027, O +0.0011, Cl −0.0014. That splits what two elements cause together equally between them, and would add up to the first part if second order were exact.", "Orbital moments are means over a site's atoms, projected on orthogonalised (Löwdin) atomic orbitals, in second variation, and positive where parallel to the atom's spin.", "The dipolar part is summed over the spin density of the run without spin–orbit coupling. It leaves out each atom's field on itself, taking an atom to be all the points that lie nearest to it. With touching spheres as the atoms, it would be +0.0198 meV per magnetic atom, in place of +0.0206.", "In its projected form, r²SCAN sees the spin density only along the direction that is being tested, so a tilt of the spins away from that direction has no exchange field.", "The finest k-mesh has 672 points, with a smearing of 0.05 eV. The directions are compared by their free energies at that smearing. The PAW data and the cutoff, of 594 eV, are the defaults of the DFT code.", "The remaining notes are on the crystal's structure and ground state.", "In its magnetic order, a distortion strains the crystal by up to 0.3%, which is averaged out in the structure that is given."]}, "run_times": {"this_property": ["r²SCAN single point, 2 runs (12 atoms, spin-polarised): 16 s (63 k-points) and 16 s (84 k-points) on 4 vCPUs (Intel Xeon).", "NumPy and SciPy, dipolar sum over the spin density: 8 s on 4 vCPUs (Intel Xeon).", "r²SCAN single point with force-theorem magnetic anisotropy, continued from the converged state (12 atoms, 84 k-points, 672-point k-mesh for the non-self-consistent bands, spin-polarised): 4.0 min on 4 vCPUs (Intel Xeon).", "Together these used 19 vCPU-minutes."]}}